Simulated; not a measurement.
{"formula": "Rh2S2IBr", "space_group": "Cm", "property": "relaxed structure and formation energy", "method": {"name": "r²SCAN+rVV10", "program": "dft", "known_error": "On layered crystals in our tests, it missed measured formation enthalpies by 0.08 eV per atom and volumes by 1.9% on average. Its competing phases and elements may have used any of our builds. Put on one zero, their energies agreed within 0.13 meV per atom in nine of ten, but about one magnetic run in fifty ended in another state."}, "notes": ["The values with spin–orbit coupling rest on a further run, with no atom moved. All the others leave it out.", "The hull is built from a list of measured and predicted phases of these elements, in the same method. Most of those were relaxed by a learned potential and then loosely by DFT, which in a few left the potential's cell as it was.", "In our tests the cohesive energies of 22 transition metals missed by 0.4 eV per atom on average, and a compound carries its elements' errors in proportion.", "A label such as Rh1 counts that element's sites, in the structure's order.", "Our list of phases has no other structure of this formula, so none was compared.", "With spin–orbit coupling a gap in r²SCAN+rVV10 is usually too narrow, so it needn't be nearer the real one than the gap without."], "caution": "Some of these results are doubtful; see the notes after them.", "values": {"formation_energy_eV_per_atom": -0.499, "energy_above_hull_meV_per_atom": 65, "cohesive_energy_eV_per_atom": 3.95, "band_gap_eV": 0.82, "gap_is_direct": true, "least_direct_gap_eV": 0.82, "density_g_per_cm3": 5.83, "volume_Å3_per_atom": 22.63, "magnetic_order": "none", "formation_energy_with_spin_orbit_eV_per_atom": -0.493, "band_gap_with_spin_orbit_eV": 0.68, "least_direct_gap_with_spin_orbit_eV": 0.7, "dimensions_of_bonding": 2, "is_polar": true, "nearest_neighbours_Å": {"Rh–S": 2.28, "Rh–Br": 2.64, "Rh–I": 2.73}, "neighbours": {"Rh1": "3 S (2 at 2.31 and 1 at 2.32 Å), 2 Br at 2.64 Å and 1 I at 2.73 Å [RhS₃Br₂I octahedron, angles 84 to 99°]", "Rh2": "3 S (1 at 2.28 and 2 at 2.33 Å), 1 Br at 2.64 Å and 2 I at 2.73 Å [RhS₃BrI₂ octahedron, angles 80 to 98°]", "S1": "3 Rh (1 at 2.28 and 2 at 2.31 Å)", "S2": "3 Rh (1 at 2.32 and 2 at 2.33 Å)", "I": "3 Rh at 2.73 Å", "Br": "3 Rh at 2.64 Å"}, "shortest_distances_of_other_pairs_Å": {"Rh–Rh": 3.44}, "lowest_mixture_of_other_formulas": [{"formula": "Rh2S3", "space_group": "Pbcn", "share_of_atoms": 0.556, "formation_energy_eV_per_atom": -0.647, "structure_is_from": "the Materials Project"}, {"formula": "RhBr3", "space_group": "C2/m", "share_of_atoms": 0.222, "formation_energy_eV_per_atom": -0.563, "structure_is_from": "the Materials Project"}, {"formula": "RhI3", "space_group": "C2/m", "share_of_atoms": 0.222, "formation_energy_eV_per_atom": -0.356, "structure_is_from": "the Materials Project"}], "energy_above_that_mixture_meV_per_atom": 65}, "structure": {"cell": {"a": 13.778, "b": 3.531, "c": 6.424, "beta": 119.65}, "sites": [["Rh", "2a", 0, 0, 0], ["Rh", "2a", 0.4955, 0, 0.4541], ["S", "2a", 0.5935, 0, 0.2535], ["S", "2a", 0.8975, 0, 0.1983], ["I", "2a", 0.134, 0, 0.7981], ["Br", "2a", 0.375, 0, 0.6707]], "relaxed_in": "r²SCAN+rVV10", "before_relaxation": {"source": "a calculated one from the Open Quantum Materials Database", "space_group": "Cm", "cell": {"a": 14.363, "b": 3.552, "c": 6.548, "beta": 116.72}, "sites": [["Rh", "2a", 0, 0, 0], ["Rh", "2a", 0.4938, 0, 0.4506], ["S", "2a", 0.5857, 0, 0.24], ["S", "2a", 0.9037, 0, 0.2079], ["I", "2a", 0.1237, 0, 0.7776], ["Br", "2a", 0.3835, 0, 0.6881]]}}, "notes_on_the_results": {"notes": ["DFT reaches this structure both by itself and after a learned potential has taken the relaxation's first steps. No distortion of lower symmetry was looked for, except any that an order of spins or orbitals brings, so the crystal may be unstable against one.", "Through its 3 S, 1 I and 2 Br, Rh1 shares edges with 6 Rh. Through its 3 S, 2 I and 1 Br, Rh2 shares edges with 6 Rh.", "The strongest bonds, judged by their lengths, form layers, and the shortest contact between those is S–I at 3.70 Å.", "The formation energy is relative to fcc Rh, orthorhombic S₈, solid I₂ and solid Br₂.", "No moments survive from a start with parallel spins.", "The band gap is direct, at the zone-boundary point k = (1, 0, −0.5). Here k is in the reciprocal axes of the conventional cell.", "In our tests on compounds of Rh, Ir, Pd, Pt or Au with oxygen or a halogen, so narrow a gap in r²SCAN+rVV10 was typically 45 to 65% narrower than HSE06's, which may itself be too wide."]}, "run_times": {"relaxation_and_ground_state": ["The learned potential PET-MAD, first guess at the structure, which DFT may not use (6 atoms): 11 s on 4 vCPUs (Intel Xeon).", "r²SCAN+rVV10 single point, 4 runs (6 atoms): from 14 s (64 k-points, spin-polarised) to 26 s (384 k-points) on 4 vCPUs (Intel Xeon), summing to 76 s.", "r²SCAN+rVV10 relaxation, 3 runs (6 atoms): from 10 s (48 k-points, 3 steps) to 28 s (64 k-points, 9 steps) on 4 vCPUs (Intel Xeon), summing to 55 s.", "r²SCAN+rVV10 relaxation, 2 runs (6 atoms): 9 s (135 k-points, 5 steps) and 19 s (288 k-points, 4 steps) on 16 vCPUs (Intel Xeon).", "r²SCAN+rVV10 single point with band energies (6 atoms, 200 k-points, bands at 284 k-points): 11 s on 16 vCPUs (Intel Xeon).", "r²SCAN+rVV10 single point with band energies, 3 runs (6 atoms, 200 k-points): from 13 s (bands at 15 k-points) to 25 s (bands at 34 k-points) on 4 vCPUs (Intel Xeon), summing to 62 s.", "r²SCAN+rVV10+SOC single point with band energies, 2 runs (6 atoms, 96 k-points): 12 s (bands at 13 k-points) and 12 s (with a search for the band edges over many further k-points) on 16 vCPUs (Intel Xeon).", "Together these used 30 vCPU-minutes."]}}